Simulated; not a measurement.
{"formula": "Cs2NaCeF6", "space_group": "Fm-3m", "property": "magnetic ground state among collinear orders", "method": {"name": "r²SCAN+U (U = 1 eV on Ce)", "program": "dft", "known_error": "On oxides and halides of Ce and uranium we have tested it on only two measured magnets, which are too few to give its error."}, "notes": ["The moments are spins alone, and a site's is that within a sphere whose radius is about 0.4 of its atom's shortest bond.", "The electrons with a U may settle in several states, and this is the lowest that a search found in this cell. The moment on Ce is the spin alone, without the orbital moment, which opposes the spin and is usually larger.", "In our tests on UO₂, CeO₂ and CeF₃, the gap in r²SCAN+U was about 1 to 3 eV too narrow (against the measured gaps in Chen and Kaltsoyannis, J. Phys. Chem. C 126, 11426, 2022; Lukens et al., Chemical Science, 2023; and Itoh et al., Journal of Luminescence, 2009)."], "caution": "Some of these results are doubtful; see the notes after them.", "values": {"magnetic_order": "ferromagnetic", "kind_of_order_is_decided_in_this_method": false, "net_moment_μB_per_formula_unit": 1.0, "magnetisation_T": 0.06, "site_moments_μB": {"Ce": 0.93}, "list_of_orders": [{"order": "parallel spins", "energy_meV_per_magnetic_atom": 0}, {"order": "spins opposed in half of the Ce–Ce pairs at 6.51 Å", "energy_meV_per_magnetic_atom": 0.1}, {"order": "spins opposed in 2/3 of the Ce–Ce pairs at 6.51 Å", "energy_meV_per_magnetic_atom": 0.1}, {"order": "no moments", "energy_meV_per_magnetic_atom": 965}]}, "structure": {"cell": {"a": 9.205}, "sites": [["Cs", "8c", 0.25, 0.25, 0.25], ["Na", "4a", 0, 0, 0], ["Ce", "4b", 0.5, 0.5, 0.5], ["F", "24e", 0.2507, 0, 0]], "relaxed_in": "r²SCAN+U (U = 1 eV on Ce)", "starting_structure": "a calculated one from the Materials Project"}, "ground_state": {"method": "r²SCAN+U", "program": "dft", "energy_above_hull_meV_per_atom": 3}, "notes_on_the_results": {"notes": ["By their coarse meshes of k-points, the list's energies can be several meV off.", "The lowest orders that were compared lie within 1 meV per magnetic atom of each other, so in this method the crystal would order only below about 10 K, if at all, unless other pairs of spins couple more strongly.", "The magnetic order is undecided, since the lowest states are too close to rank with confidence. One of them has opposed spins and no net moment, and the values are for another.", "This is the lowest state found from four collinear starts. The list's distances and energies, per Ce, are from rougher runs with fewer k-points, on the structure relaxed from parallel spins. With the full k-points, and relaxed only where that promised a gain, the best other state lies within 0.1 meV per Ce of it. In the list, the state at +965 is a metal."]}}